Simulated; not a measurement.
{"formula": "NiIr4", "space_group": "R-3m", "property": "magnetocrystalline anisotropy and orbital moments", "method": {"name": "r²SCAN with spin–orbit coupling, in the projected form, by second variation, summed by tetrahedra", "program": "dft", "known_error": "On 20 ferromagnetic metals in our tests, given their measured structures and orders, it had the measured easy direction for 16 and the anisotropy constant within a factor of two for 10, but another order can reverse its sign. r²SCAN has no unique form for spins that can tilt. On 60 random magnets with small cells, in the DFT code but with smearing, older PAW data and coarser k-meshes, the spin–orbit part in its multicollinear form, which we trust less, differed from the projected form's by a median of 21%, and had the other sign for 6. In the projected form, second variation came within 10% of self-consistent runs for 56 of the 58 of those that had both."}, "notes": ["With so heavy an element, second variation can be a third off a self-consistent result.", "The anisotropy is for 0 K, and includes the dipolar energy. We haven't tested the orbital moments against measurements.", "An element's sites are numbered as they come in the structure.", "The remaining notes are on the crystal's structure and ground state.", "Another structure of this formula, one from Alexandria in space group I4/m, lies 12 meV per atom below the crystal.", "r²SCAN can give a metal moments that are too large, or that the real one lacks, and can choose the wrong order."], "caution": "The crystal's structure or ground state is in some doubt; see the notes after the results.", "structure": {"cell": {"a": 2.699, "c": 32.373}, "sites": [["Ni", "3a", 0, 0, 0], ["Ir", "6c", 0, 0, 0.201], ["Ir", "6c", 0, 0, 0.3969]], "relaxed_in": "r²SCAN", "starting_structure": "a calculated one from the Alexandria database"}, "values": {"anisotropy_constant_MJ_per_m3": 2.75, "anisotropy_energy_meV_per_magnetic_atom": 1.2, "easy_axis": "c", "direction_is_clear_of_the_k_point_error": true, "spin_magnetisation_T": 0.13, "orbital_moments_μB": {"spins along c": {"Ni": 0.064, "Ir1": 0.005, "Ir2": 0.007}, "spins along a": {"Ni": 0.024, "Ir1": 0.006, "Ir2": 0.015}}}, "ground_state": {"method": "r²SCAN", "program": "dft", "energy_above_hull_meV_per_atom": 28, "magnetic_order": "ferromagnetic", "kind_of_order_is_decided_in_this_method": false}, "notes_on_the_results": {"notes": ["Spin–orbit coupling is added to the collinear state by second variation. In r²SCAN the spin moments within atomic spheres are Ni 0.66, Ir1 −0.04, Ir2 0.12 μB.", "The easy axis is c. Spins at right angles to it, along a, cost 1.17 meV per magnetic atom more, so K = 2.75 MJ/m³, to within about 0.17 from the k-points and how they are summed.", "In meV per magnetic atom, the energy along a less that along c is made of +1.03 from spin–orbit coupling in second variation with smearing, +0.15 from removing the smearing and −0.01 from the dipolar fields between the atoms (without a sample's shape). Half the change in each element's spin–orbit energy is Ni +0.14, Ir +0.88. That splits what two elements cause together equally between them, and would add up to the first part if second order were exact.", "Orbital moments are means over a site's atoms, projected on orthogonalised (Löwdin) atomic orbitals, in second variation, and positive where parallel to the atom's spin.", "The anisotropy field 2|K|/M would be 52.1 T and the hardness 14.02, but no field, magnetic hardness or energy product is given as a value where μ₀M is under 0.2 T.", "The dipolar part is summed over the spin density of the run without spin–orbit coupling. It leaves out each atom's field on itself, taking an atom to be all the points that lie nearest to it.", "In its projected form, r²SCAN sees the spin density only along the direction that is being tested, so a tilt of the spins away from that direction has no exchange field.", "The finest k-mesh has 18,225 points. The directions' energies are summed on it by tetrahedra, which have no smearing but converge more slowly with the k-mesh. The density, the spin and orbital moments and the elements' shares have a Gaussian smearing of 0.1 eV. The PAW data and the cutoff, of 627 eV, are the defaults of the DFT code.", "The remaining notes are on the crystal's structure and ground state.", "The magnetic order is undecided, since the lowest states are too close to rank with confidence."]}, "run_times": {"this_property": ["r²SCAN single point (5 atoms, 675 k-points, spin-polarised): 33 s on 4 vCPUs (Intel Xeon).", "NumPy and SciPy, dipolar sum over the spin density: 4 s on 4 vCPUs (Intel Xeon).", "r²SCAN single point with force-theorem magnetic anisotropy, continued from the converged state, 2 runs (5 atoms, 675 k-points, spin-polarised): 3.9 min (5,400-point k-mesh for the non-self-consistent bands) and 8.2 min (18,225-point k-mesh for the non-self-consistent bands) on 4 vCPUs (Intel Xeon).", "Together these used 51 vCPU-minutes."]}}